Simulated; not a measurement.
{"formula": "YAl7N8", "space_group": "Cm", "property": "point defect", "of": {"defect": "interstitial H"}, "method": {"name": "DD-RSH-CAM supercell at one k-point, with the atoms held where r²SCAN left them after a search in PBEsol, and corrected for its size", "program": "VASP 6.6.1, with our DFT code for the band gap and the permittivities, and pydefect 0.10.1 for the correction", "known_error": "Hydrogen's levels were 0.13 eV from measured ones on average in eight semiconductors, though in wide gaps it came out deep where a shallow state is also seen."}, "notes": ["Charges from +1 to −1 were calculated, in a supercell of 64 atoms whose images lie 9.8 Å apart. There, at one mean-value k-point, away from Γ, VASP relaxed twelve defect structures with PBEsol, and then, with r²SCAN, the best at each charge that the defect held. A relaxation stops, often at its first step in the second functional, once it is predicted to gain under 4 meV more in the first or 8 meV in the second, and that gain is counted. One that runs out of steps may have up to 50 meV left. The size correction (after Kumagai and Oba) uses a static permittivity of 8.8 to 10.2 by axis.", "VASP then ran DD-RSH-CAM on four of the defect's structures and on the perfect cell, with the atoms held. Those are the states that were stable in r²SCAN or might become so, and the hybrid hasn't tested any other charge. The valence-band top is the perfect cell's highest level, moved by r²SCAN's step from its k-point to the true top, and the gap of 5.2 eV is DD-RSH-CAM's by our DFT code. DD-RSH-CAM's share of exact exchange falls from 100% at short range to 22% at long range, which is the inverse of the crystal's electronic permittivity, and is half way between at 0.3 Å.", "Only its likeliest places were calculated, so a lower one may have been missed. Only the nearest neighbours are listed, so longer bonds may be left out.", "The remaining notes are on the crystal's structure and ground state.", "The gap in r²SCAN is typically 20 to 30% too narrow, by our tests."], "structure": {"cell": {"a": 10.182, "b": 6.377, "c": 7.505, "beta": 132.21}, "sites": [["Y", "2a", 0, 0, 0], ["Al", "2a", 0.0957, 0, 0.6747], ["Al", "2a", 0.5066, 0, 0.017], ["Al", "2a", 0.5782, 0, 0.6701], ["Al", "4b", 0.2526, 0.2555, 0.5069], ["Al", "4b", 0.3453, 0.2474, 0.1841], ["N", "2a", 0.219, 0, 0.0078], ["N", "2a", 0.285, 0, 0.6752], ["N", "2a", 0.7011, 0, 0.0124], ["N", "2a", 0.7467, 0, 0.6391], ["N", "4b", 0.0348, 0.2706, 0.1953], ["N", "4b", 0.4445, 0.2547, 0.5126]], "relaxed_in": "r²SCAN", "starting_structure": "an ordered model of a disordered alloy, made by putting other elements into a structure from the Materials Project or the Crystallography Open Database and relaxing it with the learned potential PET-OMat"}, "values": {"host_band_gap_eV": 5.22, "stable_charges": [1, -1], "transition_levels": [{"charges": "+1/-1", "above_valence_band_eV": 3.66, "below_conduction_band_eV": 1.56}]}, "ground_state": {"method": "r²SCAN", "program": "our DFT code", "energy_above_hull_meV_per_atom": 152, "magnetic_order": "none"}, "notes_on_the_results": {"notes": ["As the Fermi level rises through the gap, the defect's charge goes from +1 to −1. (+1/−1) lies 3.66 eV above the valence-band top and 1.56 eV below the conduction-band bottom. It takes more than one electron at once (negative U), and there the charge 0 lies 1.29 eV higher.", "Counting from the valence-band top, the study from r²SCAN's energies, in HSE06's gap of 4.5 eV, has (+1/−1) at 3.07 eV. That puts (+1/−1) 1.46 eV below HSE06's conduction-band bottom.", "At a charge of +1, it has 1 N at 1.04 Å. At a charge of −1, it has 2 Al at 1.73 to 1.79 Å and 1 Y at 1.99 Å."]}, "run_times": {"this_property": ["Our DFT code, r²SCAN DFPT permittivity and Born charges with their ground state (16 atoms, 45 k-points, 45-point k-mesh for the density and further k-points of its own for the field's response): 12 s on 16 vCPUs (AMD EPYC).", "Our DFT code, RPA@r²SCAN dielectric matrix at one q-point with its ground state (16 atoms, 3 k-points, 753 empty bands, 150 eV screening cutoff): 13 s on 16 vCPUs (AMD EPYC).", "Our DFT code, DD-RSH-CAM single point (16 atoms, 3×3×3 k-mesh): 17 s on 16 vCPUs (AMD EPYC).", "Our DFT code, DD-RSH-CAM's screened stand-in single point with band energies (16 atoms, 3×3×3 k-mesh, bands at 1 k-point): 25 s on 16 vCPUs (AMD EPYC).", "Our DFT code, r²SCAN single point (16 atoms, 45 k-points): 6 s on 4 vCPUs (AMD EPYC).", "Our DFT code, HSE06 single point with band energies (16 atoms, 3×3×3 k-mesh, bands at 1 k-point): 25 s on 16 vCPUs (AMD EPYC).", "Our DFT code, r²SCAN single point with band energies (16 atoms, 108 k-points, bands at 4 k-points): 12 s on 4 vCPUs (AMD EPYC).", "Our DFT code, r²SCAN DFPT Γ-point phonons, permittivity and Born charges with their ground state (16 atoms, 45 k-points, 45-point k-mesh for the density and further k-points of its own for the field's response): 26 s on 16 vCPUs (AMD EPYC).", "pydefect, finite-size charge corrections, 22 runs: 1 to 3 s each on 4 vCPUs (AMD EPYC), summing to 46 s.", "Its runs, timed or not, include those on the perfect crystal, and the semilocal search for the defect's structures."]}}